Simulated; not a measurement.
{"formula": "Ca", "space_group": "Fm-3m", "property": "the elastic constants, and the bulk, shear and Young's moduli", "method": {"name": "small strains, starting from the crystal as relaxed in PBE+D3", "program": "our DFT code", "run_in": "PBE+D3", "as_run": ["Our DFT code strained the relaxed crystal, in PBE+D3."], "in_general": "The cell is strained slightly along each independent direction, its atoms are relaxed, and the elastic constants are read from the stresses, in the ground state's own method and magnetic order. The moduli are Hill's means for a dense polycrystal at 0 K. They say how a perfect crystal gives at first, and nothing of when it yields or breaks. Our DFT code, VASP or ABINIT gives the forces and stresses, and our own scripts fit the constants to them. Outside our DFT code they also relax the atoms, and they correct VASP's stress for its cutoff."}, "notes": ["Our DFT code strained the relaxed crystal, in PBE+D3."], "caution": "Some of these results are doubtful; see the notes after them.", "structure": {"cell": {"a": 5.435}, "sites": [["Ca", "4a", 0, 0, 0]], "relaxed_in": "PBE+D3", "starting_structure": "a measured one from the Crystallography Open Database"}, "values": {"bulk_modulus_in_GPa": 18, "shear_modulus_in_GPa": 8, "Young's_modulus_in_GPa": 21}, "notes_on_the_results": {"notes": ["Elastic constants in GPa (atoms relaxed under strains of about 2%): C₁₁ = 22.9, C₁₂ = 15.3, C₄₄ = 12.6.", "A polycrystal, by Hill's mean: bulk modulus 17.8 GPa, shear modulus 7.8 GPa, Young's modulus 20.5 GPa, Poisson's ratio 0.31. The crystal is so anisotropic that the mean is only a rough guide, since Reuss's and Voigt's bounds put the shear modulus between 6.6 and 9.1 GPa."]}, "run_times": {"this_calculation": ["Our DFT code, PBE+D3 relaxation in a fixed cell for the elastic constants, 2 runs (1 atom, 21×21×21 k-mesh, 1 step): 9 to 11 s each on 4 vCPUs (Intel Xeon)."]}}